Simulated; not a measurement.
{"material": "Pd(111) on NiSi₂(110) (fluorite structure)", "family": "metal films on ceramics with which they would react", "design": {"metal": "Pd(111)", "substrate": "NiSi2(110)"}, "interface": "Pd(111) on NiSi₂(110) (fluorite structure)", "metal_structure": "fcc", "model": "A clean film on a clean face, at 0 K. It is strained to a common cell with at least six of its atoms to a layer, and never to a smaller one or a multiple of that, even where the two lattices match, so it usually meets the face at many different sites. The work of adhesion is the work to part them, or twice the metal's surface energy if that is less. The contact angle follows from it by the Young–Dupré equation.", "method": "r²SCAN+rVV10 with PAW at 450 eV, in the DFT code. The learned potential PET-MAD searched for the face's reconstruction and the film's placing, and DFT relaxed the lowest that it found, with the ceramic's lower half held and the film's outer layers rigid. There is no dipole correction. Each material's crystal and surface energy, and an insulator's band edges, were calculated once beforehand, and aren't among this design's timed runs.", "check_against_measurements": {"summary": "This method failed its check. On 45 pairs that would react, changes in the work of adhesion were 1.3 J/m² from those of liquid drops, mostly read at second hand, where 0.45 was allowed and predicting none gives 0.94. Under half of the large changes had the right sign. The drops' works were divided by 0.78, for temperature. A real drop lies on the products of its reaction, while this film lies on the unreacted crystal. The angle was not scored, and the height and any barrier are unchecked.", "properties": {}}, "work_of_adhesion_J_per_m2": 3.78, "work_to_part_J_per_m2": 4.0, "work_to_part_before_sides_relax_J_per_m2": 4.3, "work_to_part_by_PET_MAD_J_per_m2": 3.52, "given_back_as_sides_relax_J_per_m2": {"film": 0.11, "ceramic": 0.19}, "contact_angle_degrees": 0, "metal_surface_energy_J_per_m2": 1.89, "ceramic_surface_energy_mean_of_both_faces_J_per_m2": 1.48, "first_layer_above_highest_ceramic_atom_angstrom": 1.88, "first_layer_to_nearest_ceramic_atom": {"Pd–Ni": {"least_angstrom": 2.5, "mean_angstrom": 2.83, "film_atoms": 16, "film_atoms_near_the_least": 10, "near_means_within_angstrom": 0.35}, "Pd–Si": {"least_angstrom": 2.28, "mean_angstrom": 2.38, "film_atoms": 16, "film_atoms_near_the_least": 15, "near_means_within_angstrom": 0.35}}, "in_the_top_angstrom_of_a_cell_of_the_bare_face": "2 Si and 1 Ni", "area_angstrom2": 102.2, "film_principal_strains": [-0.003, -0.0231], "angle_as_laid_between_film_shortest_in_plane_bond_and_face_shortest_repeat_degrees": 29.5, "k_mesh": [5, 2, 1], "crystals": ["NiSi₂ is indexed in Fm-3m, with a = 5.376 Å, as DFT relaxed it. It started from the Crystallography Open Database's entry 1537763, which PET-MAD relaxed first."], "structure_relaxed_by_PET_MAD": {"cell_angstrom": [[0.0, 5.376, 0.0], [-19.008, 0.0, 0.0], [0.0, 0.0, 27.548]], "elements": ["Ni", "Ni", "Ni", "Ni", "Ni", "Si", "Si", "Si", "Si", "Si", "Si", "Si", "Si", "Si", "Si", "Ni", "Ni", "Ni", "Ni", "Ni", "Si", "Si", "Si", "Si", "Si", "Si", "Si", "Si", "Si", "Si", "Ni", "Ni", "Ni", "Ni", "Ni", "Si", "Si", "Si", "Si", "Si", "Si", "Si", "Si", "Si", "Si", "Ni", "Ni", "Ni", "Ni", "Ni", "Si", "Si", "Si", "Si", "Si", "Si", "Si", "Si", "Si", "Si", "Ni", "Ni", "Ni", "Ni", "Ni", "Si", "Si", "Si", "Si", "Si", "Si", "Si", "Si", "Si", "Si", "Pd", "Pd", "Pd", "Pd", "Pd", "Pd", "Pd", "Pd", "Pd", "Pd", "Pd", "Pd", "Pd", "Pd", "Pd", "Pd", "Pd", "Pd", "Pd", "Pd", "Pd", "Pd", "Pd", "Pd", "Pd", "Pd", "Pd", "Pd", "Pd", "Pd", "Pd", "Pd", "Pd", "Pd", "Pd", "Pd", "Pd", "Pd", "Pd", "Pd", "Pd", "Pd", "Pd", "Pd", "Pd", "Pd", "Pd", "Pd", "Pd", "Pd", "Pd", "Pd", "Pd", "Pd", "Pd", "Pd", "Pd", "Pd", "Pd", "Pd", "Pd", "Pd", "Pd", "Pd"], "positions_angstrom": [[-13.308, 2.687, 5.594], [-9.506, 2.687, 5.594], [-5.705, 2.687, 5.594], [-1.903, 2.687, 5.594], [-17.11, 2.687, 5.594], [-15.209, 1.258, 5.5], [-11.407, 1.258, 5.5], [-7.606, 1.258, 5.5], [-3.804, 1.258, 5.5], [-0.002, 1.258, 5.5], [-15.209, 4.116, 5.5], [-11.407, 4.116, 5.5], [-7.606, 4.116, 5.5], [-3.804, 4.116, 5.5], [-0.002, 4.116, 5.5], [-15.205, 5.376, 7.509], [-11.404, 5.376, 7.509], [-7.602, 5.376, 7.509], [-3.801, 5.376, 7.509], [-19.007, 5.376, 7.509], [-13.305, 4.031, 7.402], [-9.504, 4.031, 7.402], [-5.702, 4.031, 7.402], [-1.9, 4.031, 7.402], [-17.107, 4.031, 7.402], [-13.305, 1.345, 7.402], [-9.504, 1.345, 7.402], [-5.702, 1.345, 7.402], [-1.901, 1.345, 7.402], [-17.107, 1.345, 7.402], [-13.305, 2.688, 9.35], [-9.504, 2.688, 9.35], [-5.702, 2.688, 9.35], [-1.901, 2.688, 9.35], [-17.107, 2.688, 9.35], [-15.206, 1.344, 9.35], [-11.405, 1.344, 9.35], [-7.603, 1.344, 9.35], [-3.802, 1.344, 9.35], [0.0, 1.344, 9.35], [-15.206, 4.032, 9.35], [-11.405, 4.032, 9.35], [-7.603, 4.032, 9.35], [-3.802, 4.032, 9.35], [0.0, 4.032, 9.35], [-15.205, 5.46, 11.231], [-11.412, 5.392, 11.272], [-7.605, 5.308, 11.254], [-3.799, 5.311, 11.255], [0.008, 5.398, 11.274], [-13.323, 4.12, 11.202], [-9.517, 3.995, 11.289], [-5.7, 3.966, 11.255], [-1.885, 4.0, 11.287], [-17.089, 4.122, 11.2], [-13.297, 1.409, 11.279], [-9.485, 1.297, 11.241], [-5.702, 1.222, 11.152], [-1.919, 1.302, 11.245], [-17.11, 1.41, 11.278], [-13.341, 2.868, 12.996], [-9.486, 2.581, 13.039], [-5.699, 2.481, 12.919], [-1.914, 2.596, 13.037], [-17.061, 2.869, 12.996], [-15.203, 1.549, 13.127], [-11.495, 1.468, 13.182], [-7.555, 1.066, 13.279], [-3.837, 1.071, 13.283], [-18.912, 1.473, 13.184], [-15.204, 4.307, 13.214], [-11.33, 4.151, 13.28], [-7.541, 3.792, 13.145], [-3.864, 3.796, 13.148], [-19.064, 4.153, 13.276], [-8.058, 4.833, 15.12], [-24.695, 3.548, 15.174], [-12.838, 4.504, 15.081], [-10.447, 3.305, 15.31], [-8.068, 7.526, 15.27], [-24.698, 6.21, 14.986], [-17.55, 4.498, 15.08], [-15.188, 3.059, 15.168], [-12.802, 7.16, 15.227], [-10.426, 5.963, 15.037], [-22.325, 4.828, 15.119], [-19.933, 3.298, 15.31], [-17.583, 7.154, 15.221], [-15.193, 5.771, 15.113], [-22.309, 7.517, 15.277], [-19.96, 5.962, 15.045], [-8.906, 6.043, 17.487], [-25.528, 4.734, 17.478], [-13.658, 5.924, 17.494], [-11.286, 4.66, 17.494], [-8.884, 3.371, 17.556], [-25.513, 7.406, 17.493], [-18.401, 5.916, 17.478], [-16.026, 4.566, 17.48], [-13.649, 3.247, 17.49], [-11.272, 7.325, 17.53], [-23.172, 6.048, 17.485], [-20.789, 4.655, 17.504], [-18.377, 3.243, 17.53], [-16.018, 7.248, 17.51], [-23.161, 3.371, 17.526], [-20.764, 7.318, 17.536], [-9.714, 7.336, 19.802], [-7.339, 5.992, 19.802], [-14.466, 7.336, 19.802], [-12.09, 5.992, 19.802], [-9.714, 4.648, 19.802], [-7.339, 3.304, 19.802], [-19.218, 7.336, 19.802], [-16.842, 5.992, 19.802], [-14.466, 4.648, 19.802], [-12.09, 3.304, 19.802], [-23.97, 7.336, 19.802], [-21.594, 5.992, 19.802], [-19.218, 4.648, 19.802], [-16.842, 3.304, 19.802], [-23.97, 4.648, 19.802], [-21.594, 3.304, 19.802], [-8.13, 4.648, 22.048], [-24.762, 3.304, 22.048], [-12.882, 4.648, 22.048], [-10.506, 3.304, 22.048], [-8.13, 7.336, 22.048], [-24.762, 5.992, 22.048], [-17.634, 4.648, 22.048], [-15.258, 3.304, 22.048], [-12.882, 7.336, 22.048], [-10.506, 5.992, 22.048], [-22.386, 4.648, 22.048], [-20.01, 3.304, 22.048], [-17.634, 7.336, 22.048], [-15.258, 5.992, 22.048], [-22.386, 7.336, 22.048], [-20.01, 5.992, 22.048]]}, "structure_relaxed_by_DFT": {"cell_angstrom": [[0.0, 5.376, 0.0], [-19.008, 0.0, 0.0], [0.0, 0.0, 27.548]], "elements": ["Ni", "Ni", "Ni", "Ni", "Ni", "Si", "Si", "Si", "Si", "Si", "Si", "Si", "Si", "Si", "Si", "Ni", "Ni", "Ni", "Ni", "Ni", "Si", "Si", "Si", "Si", "Si", "Si", "Si", "Si", "Si", "Si", "Ni", "Ni", "Ni", "Ni", "Ni", "Si", "Si", "Si", "Si", "Si", "Si", "Si", "Si", "Si", "Si", "Ni", "Ni", "Ni", "Ni", "Ni", "Si", "Si", "Si", "Si", "Si", "Si", "Si", "Si", "Si", "Si", "Ni", "Ni", "Ni", "Ni", "Ni", "Si", "Si", "Si", "Si", "Si", "Si", "Si", "Si", "Si", "Si", "Pd", "Pd", "Pd", "Pd", "Pd", "Pd", "Pd", "Pd", "Pd", "Pd", "Pd", "Pd", "Pd", "Pd", "Pd", "Pd", "Pd", "Pd", "Pd", "Pd", "Pd", "Pd", "Pd", "Pd", "Pd", "Pd", "Pd", "Pd", "Pd", "Pd", "Pd", "Pd", "Pd", "Pd", "Pd", "Pd", "Pd", "Pd", "Pd", "Pd", "Pd", "Pd", "Pd", "Pd", "Pd", "Pd", "Pd", "Pd", "Pd", "Pd", "Pd", "Pd", "Pd", "Pd", "Pd", "Pd", "Pd", "Pd", "Pd", "Pd", "Pd", "Pd", "Pd", "Pd"], "positions_angstrom": [[-13.308, 2.687, 5.594], [-9.506, 2.687, 5.594], [-5.705, 2.687, 5.594], [-1.903, 2.687, 5.594], [-17.11, 2.687, 5.594], [-15.209, 1.258, 5.5], [-11.407, 1.258, 5.5], [-7.606, 1.258, 5.5], [-3.804, 1.258, 5.5], [-0.002, 1.258, 5.5], [-15.209, 4.116, 5.5], [-11.407, 4.116, 5.5], [-7.606, 4.116, 5.5], [-3.804, 4.116, 5.5], [-0.002, 4.116, 5.5], [-15.205, 5.376, 7.509], [-11.404, 5.376, 7.509], [-7.602, 5.376, 7.509], [-3.801, 5.376, 7.509], [-19.007, 5.376, 7.509], [-13.305, 4.031, 7.402], [-9.504, 4.031, 7.402], [-5.702, 4.031, 7.402], [-1.9, 4.031, 7.402], [-17.107, 4.031, 7.402], [-13.305, 1.345, 7.402], [-9.504, 1.345, 7.402], [-5.702, 1.345, 7.402], [-1.901, 1.345, 7.402], [-17.107, 1.345, 7.402], [-13.305, 2.688, 9.35], [-9.504, 2.688, 9.35], [-5.702, 2.688, 9.35], [-1.901, 2.688, 9.35], [-17.107, 2.688, 9.35], [-15.206, 1.344, 9.35], [-11.405, 1.344, 9.35], [-7.603, 1.344, 9.35], [-3.802, 1.344, 9.35], [0.0, 1.344, 9.35], [-15.206, 4.032, 9.35], [-11.405, 4.032, 9.35], [-7.603, 4.032, 9.35], [-3.802, 4.032, 9.35], [0.0, 4.032, 9.35], [-15.204, 5.459, 11.233], [-11.405, 5.39, 11.269], [-7.609, 5.308, 11.252], [-3.794, 5.315, 11.251], [0.003, 5.401, 11.272], [-13.322, 4.113, 11.198], [-9.515, 3.99, 11.288], [-5.7, 3.978, 11.239], [-1.886, 4.002, 11.283], [-17.091, 4.12, 11.193], [-13.297, 1.404, 11.272], [-9.485, 1.303, 11.236], [-5.703, 1.228, 11.15], [-1.919, 1.314, 11.242], [-17.111, 1.407, 11.271], [-13.322, 2.856, 12.993], [-9.496, 2.582, 13.044], [-5.697, 2.508, 12.902], [-1.912, 2.608, 13.044], [-17.081, 2.864, 12.986], [-15.208, 1.556, 13.116], [-11.5, 1.44, 13.174], [-7.543, 1.094, 13.264], [-3.845, 1.101, 13.269], [-18.912, 1.471, 13.176], [-15.206, 4.281, 13.214], [-11.329, 4.137, 13.266], [-7.544, 3.801, 13.14], [-3.868, 3.819, 13.138], [-19.069, 4.158, 13.272], [-8.052, 4.836, 15.112], [-24.686, 3.538, 15.177], [-12.834, 4.518, 15.048], [-10.456, 3.312, 15.305], [-8.063, 7.531, 15.263], [-24.689, 6.205, 14.939], [-17.538, 4.499, 15.05], [-15.18, 3.065, 15.19], [-12.784, 7.174, 15.233], [-10.41, 5.969, 15.015], [-22.319, 4.822, 15.112], [-19.911, 3.279, 15.307], [-17.581, 7.152, 15.218], [-15.187, 5.78, 15.106], [-22.306, 7.515, 15.272], [-19.961, 5.943, 15.015], [-8.915, 6.046, 17.467], [-25.533, 4.728, 17.468], [-13.667, 5.937, 17.484], [-11.294, 4.671, 17.479], [-8.887, 3.373, 17.533], [-25.521, 7.398, 17.477], [-18.41, 5.922, 17.464], [-16.036, 4.579, 17.461], [-13.653, 3.263, 17.479], [-11.276, 7.335, 17.521], [-23.179, 6.038, 17.465], [-20.795, 4.652, 17.482], [-18.384, 3.252, 17.519], [-16.026, 7.263, 17.5], [-23.163, 3.358, 17.515], [-20.768, 7.312, 17.516], [-9.72, 7.337, 19.774], [-7.344, 5.993, 19.774], [-14.472, 7.337, 19.774], [-12.096, 5.993, 19.774], [-9.72, 4.649, 19.774], [-7.344, 3.305, 19.774], [-19.224, 7.337, 19.774], [-16.848, 5.993, 19.774], [-14.472, 4.649, 19.774], [-12.096, 3.305, 19.774], [-23.976, 7.337, 19.774], [-21.6, 5.993, 19.774], [-19.224, 4.649, 19.774], [-16.848, 3.305, 19.774], [-23.976, 4.649, 19.774], [-21.6, 3.305, 19.774], [-8.136, 4.649, 22.021], [-24.768, 3.305, 22.021], [-12.888, 4.649, 22.021], [-10.512, 3.305, 22.021], [-8.136, 7.337, 22.021], [-24.768, 5.993, 22.021], [-17.64, 4.649, 22.021], [-15.264, 3.305, 22.021], [-12.888, 7.337, 22.021], [-10.512, 5.993, 22.021], [-22.392, 4.649, 22.021], [-20.016, 3.305, 22.021], [-17.64, 7.337, 22.021], [-15.264, 5.993, 22.021], [-22.392, 7.337, 22.021], [-20.016, 5.993, 22.021]]}, "work_of_adhesion_is_capped": "The calculated work to part is larger than the metal's own work of cohesion, so the work of adhesion is the latter. The work to part is the interface's, and a margin of under about 0.1 J/m² doesn't settle which would break first.", "notes_on_the_results": {"warnings": ["The ceramic itself would cleave for less than the work of adhesion, at 2.95 J/m².", "By PET-MAD's energies of known phases, these two would react, by 0.47 eV an atom. This is their contact before any new phase has grown."]}, "run_times": ["search of a film's placings with PET-MAD (139 atoms): 150 s on 16 vCPUs (AMD EPYC).", "r²SCAN+rVV10 relaxation of a slab, 5 runs (64 to 139 atoms): 71 to 535 s each on 16 vCPUs (AMD EPYC, Intel Xeon)."]}